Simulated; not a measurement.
{"formula": "LaAu3In4", "space_group": "P4/mmm", "property": "surface energy and work function", "of": {"face": "(1 0 0)", "terminations": ["LaAuIn2, with Au2In2 at 2.26 Å beneath it as cut", "Au2In2, with LaAuIn2 at 2.26 Å beneath it as cut"]}, "method": {"name": "r²SCAN on a slab", "program": "dft", "known_error": "In our r²SCAN tests, work functions were 0.2 eV too low on average and up to 0.7 (37 faces of 16 crystals), and five elements' mean surface energies within 21% of measurement; compounds' are untested."}, "notes": ["The surface stress is rough: in our test on one face of a metal, it went from 0.8 to 1.9 N/m with the mesh and the thickness.", "The cut breaks 9.5 Au–In (2.79 to 2.82 Å), 9.5 In–In (3.20 Å), 9.5 La–Au (3.47 Å) and 4.7 La–In (3.73 Å) bonds per nm², for the two new faces together.", "The slab's two sides differ, so its energy and stress are their means, and any pair of numbers is in the order of the terminations.", "The slab is bare and stoichiometric. A learned potential (PET-OMat) chose its cut and starting positions, from which r²SCAN relaxed it, with its middle held. A reconstruction may have been missed, and no other thickness was tried.", "The values leave out spin–orbit coupling."], "values": {"mean_surface_energy_J_per_m2": 0.82, "work_function_eV": [3.94, 4.43], "mean_tensile_surface_stress_averaged_over_directions_N_per_m": 1.2, "outer_atoms_move_out_from_slab_middle_A": [{"La": -0.41, "Au": 0.07, "In": 0.26}, {"Au": -0.2, "In": 0.23}]}, "structure": {"cell": {"a": 4.527, "c": 9.305}, "sites": [["La", "1a", 0, 0, 0], ["Au", "1b", 0, 0, 0.5], ["Au", "2h", 0.5, 0.5, 0.1437], ["In", "4i", 0, 0.5, 0.3191]], "relaxed_in": "r²SCAN", "starting_structure": "a calculated one from the Alexandria database", "slab": {"atoms": 24, "thickness_A": 13.6, "surface_cell": {"a": 4.53, "b": 9.3, "gamma": 90.0}}}, "ground_state": {"method": "r²SCAN", "program": "dft", "energy_above_hull_meV_per_atom": 2, "magnetic_order": "none"}, "notes_on_the_results": {"notes": ["Another cut of this face gives 0.87 J/m²."]}, "run_times": {"this_property": ["The learned potential PET-OMat, first guess at the structure, which DFT may not use (8 atoms): 10 s on 4 vCPUs (Intel Xeon).", "The learned potential PET-OMat, screening and relaxations of candidate slabs, 3 runs (at most 112 atoms): from 44 s (1 face) to 8.4 min (12 faces) on 16 vCPUs (AMD EPYC), summing to 11 min.", "r²SCAN relaxation in a fixed cell (32 atoms, 24 k-points, cell with vacuum, 5 steps): 61 s on 16 vCPUs (AMD EPYC).", "r²SCAN relaxation in a fixed cell (24 atoms, 32 k-points, cell with vacuum, 4 steps): 1.7 min on 4 vCPUs (Intel Xeon 6975P-C).", "r²SCAN single point, 4 runs: from 35 s (8 atoms, 1,080 k-points) to 4.1 min (24 atoms, 72 k-points, cell with vacuum) on 4 vCPUs, summing to 8.3 min.", "r²SCAN relaxation in a fixed cell, 3 runs (cell with vacuum): from 28 s (16 atoms, 64 k-points, 5 steps) to 69 s (24 atoms, 32 k-points, 6 steps) on 16 vCPUs (Intel Xeon), summing to 2.2 min.", "r²SCAN single point, 4 runs: from 24 s (16 atoms, 567 k-points) to 48 s (24 atoms, 72 k-points, cell with vacuum) on 16 vCPUs (Intel Xeon), summing to 2.1 min.", "r²SCAN single point (8 atoms, 1,008 k-points): 24 s on 4 vCPUs (Intel Xeon).", "Together these used 5.0 vCPU-hours.", "These runs were for 5 cuts of its faces together."]}}